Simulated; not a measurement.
{"formula": "Zr2BSe", "space_group": "R-3m", "property": "Bader charges", "method": {"name": "r²SCAN, with Bader's analysis of the density", "program": "our DFT code", "known_error": "In our tests on over 100 crystals, our DFT code's and VASP's mean charges of an element differed by 0.01 e in the median, and by about 0.3 e at most, in perchlorates, where our DFT code's match a calculation with all the electrons."}, "notes": ["A Bader charge is not an oxidation state: in a salt it's usually smaller, and in an alloy it also counts how the atoms share the space.", "Our own script averages the atoms' charges, and gives any maximum of the density on a bond between two like atoms of a non-metal or metalloid to those atoms.", "Electrons between the atoms, as in an electride, count as an atom's unless the density has a maximum there."], "values": {"mean_charges_e": {"Zr": 1.71, "B": -2.12, "Se": -1.3}, "mean_basin_volumes_Å3": {"Zr": 13.8, "B": 17.8, "Se": 25.1}}, "structure": {"cell": {"a": 3.585, "c": 19.005}, "sites": [["Zr", "6c", 0, 0, 0.2665], ["B", "3a", 0, 0, 0], ["Se", "3b", 0, 0, 0.5]], "relaxed_in": "r²SCAN", "starting_structure": "a calculated one from the Alexandria database"}, "ground_state": {"method": "r²SCAN", "program": "our DFT code", "energy_above_hull_meV_per_atom": 44, "magnetic_order": "none"}, "notes_on_the_results": {"notes": ["The remaining notes are on the crystal's structure and ground state.", "The crystal lies 44 meV per atom above another structure of this formula, one from our own calculations in space group P6_3/mmc."]}, "run_times": {"this_property": ["Our DFT code, r²SCAN single point with Bader charges (4 atoms, 3,200 k-points): 19 s on 4 vCPUs (AMD EPYC)."]}}